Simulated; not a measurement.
{"subject": "Diffusion of H along the coincidence interface of Mo(110) with N-terminated WC-type TaN(0001)", "series": ["Solutes and the host's own atoms diffusing along the coincidence interface of Mo(110) with N-terminated WC-type TaN(0001), in which the moving element changes", "Diffusion of H along interfaces of Mo (bcc), in which the liner or cap changes"], "method": "Plane-wave PAW r²SCAN, at a cutoff of 510 eV, with no spin–orbit coupling, zero-point energy, tunnelling or entropy. The periodic cell has 187 sites and one defect, 7.7 Å from its images. Its size is fixed, as are the atoms at its second interface, 12.6 Å away through the Mo and 10.1 Å on the other side. The perfect crystal's cell has 128 sites, and meshes that are about as dense. A learned potential proposed the defect's forms and the hops between them, some of several atoms at once, from 4.5 Å into the Mo, where heights are negative, to 1.0 Å beyond the interface. The guest wasn't tried on the sites of the TaN or inside that, where it may lie lower. An optimiser of ours then relaxed on r²SCAN's forces the forms that might be lowest, and the forms and saddles of the lowest routes, aiming at 0.03 eV/Å, on 3 k-points and with a Gaussian smearing of 0.25 eV. Those runs had no spin. Hops in which atoms pass from site to site in a ring round the cell were left out. Each relaxed hop was traced from end to end, in steps that move no atom by more than about 0.7 Å, so a short one may have no points but its ends and its top. No frequencies were calculated. Each energy is a single point on 24 k-points, with a search for lower electronic states, extrapolated from a smearing of 0.15 eV. There the program solves a few k-points and interpolates to the rest, and the search's trials take a coarser mesh. The other methods are such single points on r²SCAN's deciding structures, on 24 k-points, scaled to their own volume of Mo: PBEsol (480 eV, lengths × 0.9932) and RPBE (480 eV, lengths × 1.008). Lengths, charges and moments are r²SCAN's. A route is a chain of hops that carries H on without end, at least partly along the named direction, and its migration barrier is its highest point over that defect's lowest form. Each activation energy counts from the lowest state in its own cell, so where the interface binds the mover it can have a higher one than the crystal and still carry more. An activation energy adds the cost of forming that defect from the lowest state of H in the same cell, with the host's atoms taken from or given to the perfect crystal. H was made to travel only as an interstitial.", "known_errors": "In random cases without a gap, a second search, twice as hard and on another potential, changed the easiest direction's value by 0.03 eV on average (2% of the mean value), and by over 0.1 eV in 4 of 32, and the other direction's by 0.02 eV on average (1% of the mean value), and by over 0.1 eV in 3 of 32. In tests, mostly of metals' grain boundaries, a new search in a cell of about twice the area changed the easiest direction's value by 0.15 eV on average (8% of the mean value), and by over 0.1 eV in 7 of 12, and the other direction's by 0.13 eV on average (6% of the mean value), and by over 0.1 eV in 3 of 11. One ordered boundary or interface at 0 K isn't a real one, which is more disordered and has many routes.", "lab_check": "This sort missed its lab check, of activation energies along wires' interfaces. Differences between liners or caps were off by 0.39 eV, or 128% of their measured size. Real liners and caps are often amorphous, and ours are crystals.", "clean_interface": {"method": "r²SCAN", "surface_cells_of_wire_and_partner": [15, 14], "angle_between_their_shortest_lattice_vectors_deg": 0.4, "wire_strain_percent": 0, "partner_principal_strains_percent": [1.4, -0.7], "wire_thickness_A": 12.6, "partner_thickness_A": 10.1, "wire_atoms_in_a_full_layer": 15, "wire_atoms_added_at_the_interface": -1, "wires_outer_layers": [{"atoms": 14, "spacing_from_the_partners_first_layer_A": 1.42}], "pairs_across_the_interface": {"Mo-N": {"shortest_A": 2.14, "within_2.7_A": {"pairs_per_nm2": 39.9, "mean_A": 2.22}}, "Mo-Ta": {"shortest_A": 2.81, "within_3.89_A": {"pairs_per_nm2": 13.3, "mean_A": 2.83}}}, "work_of_parting_one_layer_within_the_wire_J_m2": 5.94, "found_by": "learned potentials' searches over translations and the number of the wire's atoms, with the lowest forms relaxed in r²SCAN. The orientation and termination were chosen, and the interface was kept sharp."}, "in_the_perfect_crystal": [{"defect": "H on a site", "searched": {"PET-MAD": {"starts": 5, "forms": 1}, "r²SCAN": {"forms": 1}}, "forms": [{"form": "A", "H": {"neighbours_A": {"Mo": [1.88, 2.21, 2.23, 2.26, 2.28]}, "next_atom_beyond_those_A": 3.34, "Voronoi_volume_A3": 13.6, "from_the_nearest_Mo_site_A": 1.26, "Bader_charge_e": -0.41}, "over_the_lowest_form_eV": {"r²SCAN": 0.0}}], "lowest_form_over_the_lowest_state_of_H_here_eV": {"r²SCAN": 2.03, "PBEsol": 1.92, "RPBE": 1.8}}, {"defect": "H as an interstitial", "searched": {"PET-MAD": {"starts": 18, "forms": 1, "paths": 12}, "r²SCAN": {"forms": 1, "paths": 2, "further_tops_looked_at": 1}}, "forms": [{"form": "A", "H": {"neighbours_A": {"Mo": [1.83, 1.83, 1.83, 1.83]}, "next_atom_beyond_those_A": 2.85, "Voronoi_volume_A3": 8.8, "Bader_charge_e": -0.56}, "over_the_lowest_form_eV": {"r²SCAN": 0.0}}], "lowest_form_over_the_lowest_state_of_H_here_eV": {"r²SCAN": 0.0, "PBEsol": 0.0, "RPBE": 0.0}, "main_hops": [{"hop": 1, "between_forms": ["A", "A"], "atoms_that_move_A": [["H", 1.11]], "H_at_the_top": {"neighbours_A": {"Mo": [1.77, 1.77, 1.82]}, "next_atom_beyond_those_A": 2.28, "Voronoi_volume_A3": 8.8, "Bader_charge_e": -0.54}, "top_over_its_two_ends_eV": {"r²SCAN": [0.17, 0.17]}, "top_over_the_lowest_form_eV": {"r²SCAN": 0.17}}], "lowest_route_in_any_direction": {"hops_in_a_repeat": 3, "repeat_A": 2.74, "highest_hop": 1, "migration_barrier_eV": {"r²SCAN": 0.17, "PBEsol": 0.16, "RPBE": 0.16}}}], "at_the_interface": [{"defect": "H on a site", "searched": {"PET-MAD": {"starts": 45, "forms": 29}, "r²SCAN": {"forms": 3}}, "forms": [{"form": "A", "H": {"height_A": -1.61, "neighbours_A": {"Mo": [1.93, 2.0, 2.09]}, "next_atom_beyond_those_A": 2.43, "Voronoi_volume_A3": 12.5, "from_the_nearest_Mo_site_A": 1.54, "Bader_charge_e": -0.46}, "over_the_lowest_form_eV": {"r²SCAN": 0.0}}, {"form": "B", "H": {"height_A": -1.59, "neighbours_A": {"Mo": [1.98, 2.01, 2.11, 2.24, 2.47]}, "next_atom_beyond_those_A": 2.83, "Voronoi_volume_A3": 12.3, "from_the_nearest_Mo_site_A": 1.66, "Bader_charge_e": -0.47}, "over_the_lowest_form_eV": {"r²SCAN": 0.06}}], "lowest_form_over_the_lowest_state_of_H_here_eV": {"r²SCAN": 1.66, "PBEsol": 1.87, "RPBE": 1.41}}, {"defect": "H as an interstitial", "searched": {"PET-MAD": {"starts": 224, "forms": 98, "paths": 883}, "r²SCAN": {"forms": 25, "paths": 22, "further_tops_looked_at": 48}}, "forms": [{"form": "A", "H": {"height_A": -1.7, "neighbours_A": {"Mo": [1.98, 2.01, 2.02, 2.02, 2.05, 2.35]}, "next_atom_beyond_those_A": 2.92, "Voronoi_volume_A3": 8.9, "Bader_charge_e": -0.53}, "over_the_lowest_form_eV": {"r²SCAN": 0.0}}, {"form": "B", "H": {"height_A": -1.69, "neighbours_A": {"Mo": [1.95, 1.99, 2.01, 2.06, 2.07, 2.41]}, "next_atom_beyond_those_A": 2.92, "Voronoi_volume_A3": 9.0, "Bader_charge_e": -0.53}, "over_the_lowest_form_eV": {"r²SCAN": 0.03}}, {"form": "C", "H": {"height_A": -1.64, "neighbours_A": {"Mo": [1.93, 1.96, 1.96, 2.09, 2.17]}, "next_atom_beyond_those_A": 2.53, "Voronoi_volume_A3": 9.2, "Bader_charge_e": -0.54}, "over_the_lowest_form_eV": {"r²SCAN": 0.12}}, {"form": "D", "H": {"height_A": -1.68, "neighbours_A": {"Mo": [1.95, 1.95, 2.01, 2.02, 2.16, 2.3]}, "next_atom_beyond_those_A": 2.91, "Voronoi_volume_A3": 8.8, "Bader_charge_e": -0.54}, "over_the_lowest_form_eV": {"r²SCAN": 0.13}}, {"form": "E", "H": {"height_A": -1.31, "neighbours_A": {"Mo": [1.86, 1.87, 1.87, 1.88]}, "next_atom_beyond_those_A": 2.57, "Voronoi_volume_A3": 9.1, "Bader_charge_e": -0.57}, "over_the_lowest_form_eV": {"r²SCAN": 0.52}}, {"form": "F", "H": {"height_A": -1.77, "neighbours_A": {"Mo": [1.84, 1.86, 1.92, 1.98]}, "next_atom_beyond_those_A": 2.49, "Voronoi_volume_A3": 8.9, "Bader_charge_e": -0.55}, "over_the_lowest_form_eV": {"r²SCAN": 0.58}}, {"form": "G", "H": {"height_A": -1.39, "neighbours_A": {"Mo": [1.77, 1.86, 1.91, 1.95], "N": [2.16]}, "next_atom_beyond_those_A": 2.87, "Voronoi_volume_A3": 9.1, "Bader_charge_e": -0.51}, "over_the_lowest_form_eV": {"r²SCAN": 0.61}}, {"form": "H", "H": {"height_A": -1.37, "neighbours_A": {"Mo": [1.76, 1.85, 1.91, 1.91], "N": [2.15]}, "next_atom_beyond_those_A": 3.03, "Voronoi_volume_A3": 9.1, "Bader_charge_e": -0.51}, "over_the_lowest_form_eV": {"r²SCAN": 0.62}}, {"form": "I", "H": {"height_A": -1.36, "neighbours_A": {"Mo": [1.75, 1.86, 1.87, 1.9], "N": [2.14]}, "next_atom_beyond_those_A": 3.02, "Voronoi_volume_A3": 9.0, "Bader_charge_e": -0.51}, "over_the_lowest_form_eV": {"r²SCAN": 0.66}}, {"form": "J", "H": {"height_A": -2.41, "neighbours_A": {"Mo": [1.78, 1.83, 1.83, 1.83]}, "next_atom_beyond_those_A": 2.88, "Voronoi_volume_A3": 9.0, "Bader_charge_e": -0.57}, "over_the_lowest_form_eV": {"r²SCAN": 0.67}}, {"form": "K", "H": {"height_A": -2.33, "neighbours_A": {"Mo": [1.81, 1.85, 1.86, 1.86]}, "next_atom_beyond_those_A": 2.76, "Voronoi_volume_A3": 9.0, "Bader_charge_e": -0.55}, "over_the_lowest_form_eV": {"r²SCAN": 0.72}}], "lowest_form_over_the_lowest_state_of_H_here_eV": {"r²SCAN": 0.0, "PBEsol": 0.0, "RPBE": 0.0}, "main_hops": [{"hop": 1, "between_forms": ["B", "H"], "atoms_that_move_A": [["H", 1.72]], "H_at_the_top": {"height_A": -1.39, "neighbours_A": {"Mo": [1.74, 1.76, 1.79]}, "next_atom_beyond_those_A": 2.25, "Voronoi_volume_A3": 9.4, "Bader_charge_e": -0.5}, "top_over_its_two_ends_eV": {"r²SCAN": [0.68, 0.1]}, "top_over_the_lowest_form_eV": {"r²SCAN": 0.71}}, {"hop": 2, "between_forms": ["C", "G"], "atoms_that_move_A": [["H", 1.73]], "H_at_the_top": {"height_A": -1.36, "neighbours_A": {"Mo": [1.73, 1.77, 1.81]}, "next_atom_beyond_those_A": 2.22, "Voronoi_volume_A3": 9.5, "Bader_charge_e": -0.51}, "top_over_its_two_ends_eV": {"r²SCAN": [0.6, 0.11]}, "top_over_the_lowest_form_eV": {"r²SCAN": 0.72}}, {"hop": 3, "between_forms": ["A", "I"], "atoms_that_move_A": [["H", 1.69]], "H_at_the_top": {"height_A": -1.41, "neighbours_A": {"Mo": [1.74, 1.76, 1.77]}, "next_atom_beyond_those_A": 2.25, "Voronoi_volume_A3": 9.2, "Bader_charge_e": -0.5}, "top_over_its_two_ends_eV": {"r²SCAN": [0.74, 0.08]}, "top_over_the_lowest_form_eV": {"r²SCAN": 0.74}}, {"hop": 4, "between_forms": ["B", "I"], "atoms_that_move_A": [["H", 1.69]], "H_at_the_top": {"height_A": -1.45, "neighbours_A": {"Mo": [1.73, 1.76, 1.77]}, "next_atom_beyond_those_A": 2.26, "Voronoi_volume_A3": 9.3, "Bader_charge_e": -0.51}, "top_over_its_two_ends_eV": {"r²SCAN": [0.73, 0.1]}, "top_over_the_lowest_form_eV": {"r²SCAN": 0.76}}, {"hop": 5, "between_forms": ["E", "K"], "atoms_that_move_A": [["H", 1.72]], "H_at_the_top": {"height_A": -2.04, "neighbours_A": {"Mo": [1.79, 1.84, 1.88, 2.2, 2.29]}, "next_atom_beyond_those_A": 2.77, "Voronoi_volume_A3": 9.1, "Bader_charge_e": -0.52}, "top_over_its_two_ends_eV": {"r²SCAN": [0.26, 0.07]}, "top_over_the_lowest_form_eV": {"r²SCAN": 0.78}}, {"hop": 6, "between_forms": ["K", "F"], "atoms_that_move_A": [["H", 1.41]], "H_at_the_top": {"height_A": -1.98, "neighbours_A": {"Mo": [1.77, 1.82, 1.88]}, "next_atom_beyond_those_A": 2.33, "Voronoi_volume_A3": 9.1, "Bader_charge_e": -0.51}, "top_over_its_two_ends_eV": {"r²SCAN": [0.15, 0.29]}, "top_over_the_lowest_form_eV": {"r²SCAN": 0.87}}, {"hop": 7, "between_forms": ["J", "D"], "atoms_that_move_A": [["H", 1.73]], "H_at_the_top": {"height_A": -2.14, "neighbours_A": {"Mo": [1.73, 1.75, 1.77]}, "next_atom_beyond_those_A": 2.35, "Voronoi_volume_A3": 9.3, "Bader_charge_e": -0.53}, "top_over_its_two_ends_eV": {"r²SCAN": [0.24, 0.79]}, "top_over_the_lowest_form_eV": {"r²SCAN": 0.92}}, {"hop": 8, "between_forms": ["F", "J"], "atoms_that_move_A": [["H", 1.88]], "H_at_the_top": {"height_A": -2.39, "neighbours_A": {"Mo": [1.75, 1.75, 1.75]}, "next_atom_beyond_those_A": 2.34, "Voronoi_volume_A3": 9.0, "Bader_charge_e": -0.56}, "top_over_its_two_ends_eV": {"r²SCAN": [0.34, 0.25]}, "top_over_the_lowest_form_eV": {"r²SCAN": 0.92}}], "lowest_route_along_[-111]": {"hops_in_a_repeat": 13, "repeat_A": {"[-111]": 13.64, "[1-12]": 7.72}, "highest_hop": 8, "migration_barrier_eV": {"r²SCAN": 0.92, "PBEsol": 0.94, "RPBE": 0.84}}, "lowest_route_along_[1-12]": {"hops_in_a_repeat": 6, "repeat_A": {"[-111]": 0.0, "[1-12]": 7.72}, "highest_hop": 4, "migration_barrier_eV": {"r²SCAN": 0.76, "PBEsol": 0.8, "RPBE": 0.71}}}], "result": {"in the perfect crystal": {"carried_in_r²SCAN_by": "H as an interstitial", "activation_energy_eV": {"r²SCAN": 0.17, "PBEsol": 0.16, "RPBE": 0.16}}, "along [-111]": {"carried_in_r²SCAN_by": "H as an interstitial", "activation_energy_eV": {"r²SCAN": 0.92, "PBEsol": 0.94, "RPBE": 0.84}}, "along [1-12]": {"carried_in_r²SCAN_by": "H as an interstitial", "activation_energy_eV": {"r²SCAN": 0.76, "PBEsol": 0.8, "RPBE": 0.71}}, "segregation_energy_eV_negative_if_bound": {"r²SCAN": -0.83, "PBEsol": -0.88, "RPBE": -0.78}, "easiest_top_over_the_lowest_state_in_the_perfect_crystal_eV": {"r²SCAN": -0.07, "PBEsol": -0.08, "RPBE": -0.08}, "easiest_direction_less_the_perfect_crystal_eV": {"r²SCAN": 0.59, "PBEsol": 0.64, "RPBE": 0.55}, "agreement": "The methods agree on the sign. In r²SCAN, PBEsol and RPBE the activation energy is higher along the interface. They span 0.09 eV, or 14% of the largest.", "with_the_segregation_energy_counted": {"about": "That difference plus the segregation energy is the change in the activation energy of the flux of H, while it's dilute and in equilibrium with the perfect crystal. A strongly bound one soon fills its sites, and then gains less.", "easiest_direction_less_the_perfect_crystal_eV": {"r²SCAN": -0.24, "PBEsol": -0.24, "RPBE": -0.24}, "agreement": "The methods agree on the sign. In r²SCAN, PBEsol and RPBE that flux has a lower activation energy along the interface. They span 0.00 eV, or 0% of the largest."}, "log10_rates": {"about": "The common logarithm of (kT/h) exp(−E/kT), per second, with that activation energy as E. The prefactor is assumed, and entropies and correlation are left out, so it may be off by a few powers of ten.", "at_100_C": {"easiest direction": {"r²SCAN": 2.6, "PBEsol": 2.1, "RPBE": 3.3, "spread": 1.2}, "perfect crystal": {"r²SCAN": 10.6, "PBEsol": 10.7, "RPBE": 10.7, "spread": 0.1}}, "at_400_C": {"easiest direction": {"r²SCAN": 7.5, "PBEsol": 7.2, "RPBE": 7.8, "spread": 0.6}, "perfect crystal": {"r²SCAN": 11.9, "PBEsol": 11.9, "RPBE": 11.9, "spread": 0.0}}}}, "structures": {"of": "H as an interstitial, at the interface, relaxed in r²SCAN", "cell_A": [[0.0, 7.7175, 0.0], [-13.6428, 0.0, 0.0], [0.6107, 1.8029, 22.695]], "interface_at_z_A": 11.35, "symbols": "Mo Mo Mo Mo Mo Mo Mo Mo Mo Mo Mo Mo Mo Mo Mo Ta Ta Ta Ta Ta Ta Ta Ta Ta Ta Ta Ta Ta Ta N N N N N N N N N N N N N N Mo Mo Mo Mo Mo Mo Mo Mo Mo Mo Mo Mo Mo Mo Mo Mo Mo Mo Mo Mo Mo Mo Mo Mo Mo Mo Mo Mo Mo Mo Mo Mo Mo Mo Mo Mo Mo Mo Mo Mo Mo Mo Mo Mo Mo Mo Mo Mo Mo Mo Mo Mo Mo Mo Mo Mo Mo Mo Mo Mo N N N N N N N N N N N N N N Ta Ta Ta Ta Ta Ta Ta Ta Ta Ta Ta Ta Ta Ta N N N N N N N N N N N N N N Ta Ta Ta Ta Ta Ta Ta Ta Ta Ta Ta Ta Ta Ta N N N N N N N N N N N N N N Mo Mo Mo Mo Mo Mo Mo Mo Mo Mo Mo Mo Mo Mo H", "lowest_form_A": [[2.84, -5.92, 22.24], [1.86, -3.54, 22.28], [1.14, -0.99, 22.14], [5.51, -5.69, 22.22], [4.52, -3.18, 22.16], [3.78, -0.6, 22.22], [8.24, -5.53, 22.07], [7.29, -3.04, 22.18], [6.44, -0.48, 22.2], [11.09, -5.78, 22.06], [10.14, -3.08, 22.05], [9.21, -0.42, 22.05], [13.85, 1.66, 22.1], [12.91, -3.39, 22.07], [12.03, -0.74, 22.06], [10.18, -2.98, 19.2], [7.3, -2.43, 19.22], [4.36, -1.84, 19.28], [1.38, -1.24, 19.28], [12.1, -0.73, 19.21], [9.22, -0.23, 19.19], [6.33, 0.34, 19.23], [3.37, 0.92, 19.3], [14.04, 1.52, 19.24], [11.14, -5.72, 19.2], [8.26, -5.19, 19.2], [5.35, -4.61, 19.26], [2.38, -4.01, 19.32], [13.06, -3.46, 19.22], [10.5, -1.34, 20.61], [7.66, -0.77, 20.51], [4.77, -0.21, 20.51], [1.61, 0.48, 20.64], [12.4, 0.93, 20.63], [9.55, 1.38, 20.6], [6.69, -5.72, 20.5], [3.77, -5.15, 20.58], [0.64, -4.49, 20.63], [11.44, -4.07, 20.61], [8.6, -3.58, 20.58], [5.73, -2.95, 20.52], [2.65, -2.31, 20.7], [13.34, -1.78, 20.62], [1.23, -1.25, 1.73], [0.32, -6.4, 1.75], [13.08, -3.81, 1.68], [3.96, -1.14, 1.73], [3.05, -6.32, 1.76], [2.15, -3.79, 1.74], [6.72, -1.08, 1.62], [5.79, -6.23, 1.62], [4.86, -3.69, 1.65], [9.46, -1.11, 1.6], [8.55, -6.23, 1.61], [7.63, -3.66, 1.6], [12.18, -1.21, 1.64], [11.26, -6.31, 1.63], [10.37, -3.71, 1.61], [0.32, -2.44, 3.94], [13.05, 0.14, 3.92], [12.14, -4.99, 3.91], [3.07, -2.46, 3.94], [2.15, 0.12, 3.96], [1.23, -5.02, 3.96], [5.81, -2.42, 3.89], [4.9, 0.13, 3.92], [3.98, -5.03, 3.93], [8.52, -2.39, 3.86], [7.62, 0.19, 3.86], [6.71, -4.97, 3.87], [11.24, -2.41, 3.88], [10.34, 0.17, 3.87], [9.43, -4.96, 3.86], [13.05, -3.69, 6.15], [12.15, -1.11, 6.13], [11.24, -6.26, 6.1], [2.14, -3.73, 6.16], [1.23, -1.14, 6.16], [0.32, -6.28, 6.16], [4.89, -3.74, 6.13], [3.97, -1.17, 6.13], [3.06, -6.31, 6.14], [7.61, -3.73, 6.07], [6.71, -1.16, 6.1], [5.8, -6.31, 6.12], [10.34, -3.69, 6.1], [9.43, -1.13, 6.09], [8.52, -6.28, 6.08], [12.16, -4.89, 8.4], [11.25, -2.3, 8.37], [10.34, 0.26, 8.32], [1.26, -5.02, 8.41], [0.35, -2.4, 8.41], [13.08, 0.22, 8.41], [3.93, -5.07, 8.33], [3.08, -2.5, 8.37], [2.17, 0.09, 8.39], [6.69, -5.1, 8.36], [5.78, -2.54, 8.33], [4.87, 0.02, 8.32], [9.44, -4.94, 8.28], [8.52, -2.43, 8.3], [7.61, 0.07, 8.35], [10.54, -1.38, 12.02], [7.56, -0.72, 12.05], [4.65, -0.12, 12.08], [1.77, 0.39, 12.06], [12.49, 0.85, 12.04], [9.54, -6.32, 12.01], [6.59, -5.66, 12.07], [3.69, -5.08, 12.07], [0.79, -4.61, 12.06], [11.52, -4.13, 12.03], [8.54, -3.52, 12.04], [5.62, -2.88, 12.07], [2.73, -2.34, 12.07], [13.46, -1.88, 12.06], [10.19, -2.99, 13.44], [7.25, -2.39, 13.46], [4.34, -1.81, 13.48], [1.42, -1.28, 13.47], [12.14, -0.78, 13.45], [9.21, -0.22, 13.45], [6.28, 0.38, 13.47], [3.36, 0.94, 13.48], [0.45, -6.26, 13.47], [11.16, -5.75, 13.44], [8.23, -5.17, 13.45], [5.31, -4.57, 13.48], [2.39, -4.03, 13.48], [13.12, -3.52, 13.46], [10.52, -1.32, 14.88], [7.59, -0.75, 14.9], [4.66, -0.17, 14.93], [1.74, 0.37, 14.93], [12.47, 0.89, 14.89], [9.54, -6.28, 14.88], [6.61, -5.7, 14.91], [3.68, -5.13, 14.94], [0.77, -4.6, 14.92], [11.49, -4.07, 14.89], [8.56, -3.51, 14.89], [5.63, -2.93, 14.92], [2.71, -2.38, 14.93], [13.44, -1.85, 14.91], [10.19, -2.97, 16.32], [7.26, -2.41, 16.34], [4.33, -1.84, 16.38], [1.42, -1.28, 16.38], [12.14, -0.75, 16.33], [9.21, -0.21, 16.32], [6.28, 0.36, 16.35], [3.36, 0.92, 16.39], [0.44, -6.25, 16.36], [11.16, -5.72, 16.32], [8.24, -5.17, 16.33], [5.31, -4.6, 16.37], [2.39, -4.04, 16.39], [13.11, -3.5, 16.34], [10.51, -1.32, 17.75], [7.6, -0.76, 17.76], [4.66, -0.19, 17.8], [1.73, 0.38, 17.82], [12.45, 0.92, 17.77], [9.54, -6.28, 17.75], [6.62, -5.71, 17.77], [3.68, -5.14, 17.83], [0.76, -4.57, 17.81], [11.48, -4.06, 17.76], [8.57, -3.52, 17.76], [5.64, -2.95, 17.79], [2.7, -2.38, 17.84], [13.43, -1.83, 17.79], [1.44, -1.27, 10.64], [12.18, -0.91, 10.61], [9.28, -0.34, 10.63], [6.33, 0.43, 10.67], [3.36, -6.7, 10.65], [0.47, -6.29, 10.63], [11.21, -5.92, 10.61], [8.31, -5.17, 10.63], [5.32, -4.46, 10.66], [2.4, -3.96, 10.64], [13.16, -3.61, 10.62], [10.24, -3.16, 10.63], [7.3, -2.35, 10.64], [4.34, -1.71, 10.64], [5.02, -6.14, 9.65]], "top_of_the_easiest_route_A": [[2.84, -5.92, 22.24], [1.86, -3.54, 22.28], [1.14, -0.99, 22.14], [5.51, -5.69, 22.22], [4.52, -3.18, 22.16], [3.78, -0.6, 22.22], [8.24, -5.53, 22.07], [7.29, -3.04, 22.18], [6.44, -0.48, 22.2], [11.09, -5.78, 22.06], [10.14, -3.08, 22.05], [9.21, -0.42, 22.05], [13.85, 1.66, 22.1], [12.91, -3.39, 22.07], [12.03, -0.74, 22.06], [10.18, -2.98, 19.2], [7.3, -2.43, 19.22], [4.36, -1.84, 19.28], [1.38, -1.24, 19.28], [12.1, -0.73, 19.21], [9.22, -0.23, 19.19], [6.33, 0.34, 19.23], [3.37, 0.92, 19.3], [14.04, 1.52, 19.24], [11.14, -5.72, 19.2], [8.26, -5.19, 19.2], [5.35, -4.61, 19.26], [2.38, -4.01, 19.32], [13.06, -3.46, 19.22], [10.5, -1.34, 20.61], [7.66, -0.77, 20.51], [4.77, -0.21, 20.51], [1.61, 0.48, 20.64], [12.4, 0.93, 20.63], [9.55, 1.38, 20.6], [6.69, -5.72, 20.5], [3.77, -5.15, 20.58], [0.64, -4.49, 20.63], [11.44, -4.07, 20.61], [8.6, -3.58, 20.58], [5.73, -2.95, 20.52], [2.65, -2.31, 20.7], [13.34, -1.78, 20.62], [1.22, -1.24, 1.73], [0.32, -6.4, 1.75], [13.08, -3.8, 1.68], [3.96, -1.13, 1.73], [3.05, -6.32, 1.76], [2.14, -3.78, 1.74], [6.72, -1.08, 1.62], [5.79, -6.23, 1.62], [4.86, -3.68, 1.65], [9.46, -1.1, 1.6], [8.55, -6.23, 1.61], [7.63, -3.65, 1.6], [12.18, -1.2, 1.64], [11.26, -6.31, 1.63], [10.37, -3.7, 1.61], [0.32, -2.44, 3.93], [13.05, 0.15, 3.93], [12.14, -4.98, 3.91], [3.07, -2.45, 3.94], [2.15, 0.13, 3.96], [1.23, -5.01, 3.96], [5.8, -2.41, 3.88], [4.9, 0.15, 3.92], [3.98, -5.01, 3.92], [8.53, -2.38, 3.86], [7.62, 0.2, 3.86], [6.71, -4.96, 3.87], [11.24, -2.4, 3.88], [10.34, 0.18, 3.87], [9.43, -4.96, 3.85], [13.05, -3.68, 6.15], [12.14, -1.1, 6.13], [11.24, -6.24, 6.11], [2.14, -3.71, 6.15], [1.22, -1.13, 6.16], [0.31, -6.26, 6.16], [4.89, -3.72, 6.13], [3.97, -1.16, 6.11], [3.05, -6.29, 6.13], [7.61, -3.71, 6.07], [6.71, -1.15, 6.09], [5.81, -6.29, 6.1], [10.34, -3.67, 6.1], [9.43, -1.11, 6.09], [8.52, -6.27, 6.07], [12.16, -4.88, 8.4], [11.24, -2.29, 8.37], [10.34, 0.28, 8.33], [1.26, -5.01, 8.4], [0.35, -2.39, 8.41], [13.07, 0.23, 8.41], [3.96, -5.07, 8.34], [3.07, -2.49, 8.36], [2.16, 0.11, 8.37], [6.69, -5.07, 8.36], [5.78, -2.53, 8.32], [4.84, 0.1, 8.25], [9.44, -4.91, 8.28], [8.51, -2.41, 8.3], [7.6, 0.11, 8.33], [10.54, -1.39, 12.02], [7.57, -0.73, 12.05], [4.65, -0.13, 12.09], [1.76, 0.38, 12.06], [12.49, 0.84, 12.04], [9.54, -6.33, 12.01], [6.6, -5.66, 12.07], [3.69, -5.09, 12.07], [0.79, -4.61, 12.06], [11.52, -4.14, 12.03], [8.55, -3.52, 12.04], [5.62, -2.9, 12.08], [2.72, -2.36, 12.07], [13.46, -1.89, 12.06], [10.19, -3.0, 13.45], [7.26, -2.4, 13.46], [4.34, -1.82, 13.49], [1.42, -1.29, 13.48], [12.14, -0.78, 13.45], [9.22, -0.23, 13.45], [6.28, 0.37, 13.48], [3.36, 0.94, 13.48], [0.45, -6.27, 13.47], [11.17, -5.75, 13.44], [8.24, -5.17, 13.46], [5.31, -4.58, 13.48], [2.39, -4.04, 13.48], [13.12, -3.53, 13.46], [10.52, -1.32, 14.88], [7.59, -0.75, 14.9], [4.66, -0.18, 14.93], [1.74, 0.36, 14.93], [12.47, 0.89, 14.9], [9.54, -6.28, 14.88], [6.61, -5.7, 14.91], [3.69, -5.14, 14.94], [0.77, -4.6, 14.92], [11.49, -4.08, 14.89], [8.56, -3.52, 14.89], [5.64, -2.94, 14.93], [2.71, -2.39, 14.94], [13.44, -1.86, 14.91], [10.19, -2.97, 16.32], [7.26, -2.41, 16.34], [4.33, -1.84, 16.38], [1.42, -1.29, 16.38], [12.14, -0.75, 16.33], [9.21, -0.21, 16.32], [6.29, 0.35, 16.35], [3.36, 0.92, 16.39], [0.44, -6.25, 16.36], [11.16, -5.72, 16.33], [8.24, -5.17, 16.33], [5.31, -4.6, 16.37], [2.39, -4.04, 16.39], [13.11, -3.5, 16.35], [10.51, -1.32, 17.75], [7.6, -0.76, 17.76], [4.66, -0.19, 17.8], [1.73, 0.38, 17.82], [12.45, 0.91, 17.77], [9.54, -6.28, 17.75], [6.62, -5.72, 17.77], [3.68, -5.14, 17.83], [0.76, -4.58, 17.81], [11.48, -4.06, 17.76], [8.57, -3.52, 17.76], [5.64, -2.95, 17.79], [2.7, -2.38, 17.84], [13.43, -1.83, 17.79], [1.44, -1.27, 10.64], [12.19, -0.91, 10.61], [9.28, -0.35, 10.63], [6.37, 0.47, 10.68], [3.36, -6.68, 10.63], [0.48, -6.3, 10.63], [11.21, -5.92, 10.61], [8.32, -5.18, 10.63], [5.32, -4.5, 10.65], [2.4, -3.98, 10.64], [13.16, -3.6, 10.62], [10.24, -3.16, 10.63], [7.31, -2.37, 10.64], [4.32, -1.8, 10.69], [5.06, -0.41, 9.89]]}, "run_times": ["search for forms and paths on the learned potential PET-MAD, 19 runs (128 to 188 atoms): 3 to 1,167 s each on 8 vCPUs (AMD EPYC, Intel Xeon).", "search for forms and paths on the learned potential PET-MAD (188 atoms): 10,291 s on 16 vCPUs (AMD EPYC).", "force constants on the learned potential PET-MAD, from which DFT's optimiser starts, 20 runs (187 to 188 atoms): 61 to 309 s each on 8 vCPUs (AMD EPYC, Intel Xeon).", "r²SCAN relaxations of forms, paths and saddles in the DFT code, 25 runs (187 to 188 atoms): 16 to 238 s each on one H100.", "r²SCAN single point, with a search for lower electronic states, in the DFT code, 21 runs (187 to 188 atoms): 57 to 76 s each on one H100.", "PBEsol stresses of the perfect crystal, for its lattice, in the DFT code (1 atoms): 5 s on 16 vCPUs (AMD EPYC).", "PBEsol single point, with a search for lower electronic states, in the DFT code, 7 runs (187 to 188 atoms): 27 to 32 s each on one H100.", "RPBE stresses of the perfect crystal, for its lattice, in the DFT code (1 atoms): 4 s on 16 vCPUs (AMD EPYC).", "RPBE single point, with a search for lower electronic states, in the DFT code, 7 runs (187 to 188 atoms): 29 to 31 s each on one H100.", "r²SCAN single point, with a search for lower electronic states, in the DFT code, 3 runs (129 to 187 atoms): 32 to 56 s each on one H200.", "PBEsol single point, with a search for lower electronic states, in the DFT code, 4 runs (128 to 187 atoms): 27 to 31 s each on one H200.", "RPBE single point, with a search for lower electronic states, in the DFT code, 4 runs (128 to 187 atoms): 20 to 27 s each on one H200.", "r²SCAN relaxations of forms, paths and saddles in the DFT code, 5 runs (128 to 129 atoms): 92 to 559 s each on 8 vCPUs (AMD EPYC).", "r²SCAN single point, with a search for lower electronic states, in the DFT code, 2 runs (128 atoms): 387 to 476 s each on 16 vCPUs (AMD EPYC).", "PBEsol single point, with a search for lower electronic states, in the DFT code (128 atoms): 217 s on 16 vCPUs (AMD EPYC).", "RPBE single point, with a search for lower electronic states, in the DFT code (128 atoms): 160 s on 16 vCPUs (AMD EPYC)."]}